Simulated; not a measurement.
{"molecule": "MoCl(CO)4", "what": "How tetracarbonylchloromolybdenum ionises, takes up an electron and breaks into ions, in the gas", "formula": "C4ClMoO4", "ligands": {"CO": "carbonyl"}, "about": "Each species is calculated as one molecule in vacuum, in its lowest form found. Molecules are chosen to fill series, and some have never been made.", "series": ["The ions of MCl(CO)4, in the gas", "The ions of Mo(CO)4X, in the gas", "The ions of MoClₙ(CO)4, in the gas", "The ions of MoCl(CO)ₙ, in the gas", "Ions by the loss of Cl from MCl(CO)4, in the gas", "Ions by the loss of X from Mo(CO)4X, in the gas", "Ions by the loss of Cl from MoCl(CO)ₙ, in the gas", "Ions by the loss of CO from MCl(CO)4, in the gas", "Ions by the loss of CO from Mo(CO)4X, in the gas", "Ions by the loss of CO from MoClₙ(CO)4, in the gas", "Ions by the loss of CO from MoCl(CO)ₙ, in the gas"], "method": {"program": "PySCF 2.15.1, with density fitting. Our own code converges most of its orbitals, by direct minimisation, moves the atoms, and does some of its sums in a faster order.", "structures": "Relaxed in ωB97X-D3(BJ) and def2-TZVP (def2-SVP on C and H past 12 atoms), with core potentials beyond Kr, and with diffuse s and p functions for an anion. Differences of its forces gave the harmonic vibrations. Hirshfeld's charges and spins rest on spherical, spin-restricted Hartree–Fock atoms in their ground configurations, with fractional fillings.", "search": "A neutral's shapes, conformers and spins were searched with the learned potential OrbMol-v2, and then with DFT. Each ion was relaxed in its likely spins, first in def2-SVP, from the neutral's structure, from forms that the potential proposed and, with up to 8 atoms, from stretched and bent ones. It's the lowest form that any start reached, even if its bonds changed. Other isomers weren't searched for, and may lie lower.", "energies": "Differences of single points on those structures, with all electrons and scalar relativity (X2C), in x2c-TZVPPall with diffuse s, p and d functions (on H, x2c-TZVPall with a diffuse s). Each electronic state is the lowest found in ωB97X-D3(BJ), and the other methods start from it. Open shells are unrestricted, and so is a singlet where that was found to lower it. The main method is ωB97M-V, whose VV10 term is added after convergence, and B2GP-PLYP is a double hybrid. Each species has the spin that is lowest in ωB97M-V, unless all three other functionals put another lower. PBE0, and r²SCAN more so, tend to spread a hole or an extra electron too widely, which makes such ions too stable. An anion counts only if it holds its electron, in ωB97M-V and at its own structure, since the energy of one that doesn't depends on the basis.", "shared_terms": "Every method's value includes the same spin–orbit shift, from two-component X2C with Boettger's screening, in a split-valence basis, with 30% exact and 70% non-collinear Slater exchange, whose spin part is scaled where a transition metal's spin would otherwise change. In tests that scaling itself lowered a state by up to 0.14 eV (2% of an ionisation energy), and which states had it isn't recorded. The shift can also miss much of a degenerate level's lowering, which matters most in small radicals of heavy metals. Adiabatic values and thresholds are for 0 K, with the same unscaled zero-point energies. Vertical ones have none. An affinity is positive where the anion lies below the neutral.", "neutrals_whose_search_was_refined_in_PBE0-D3(BJ)_in_dft": ["Mo(CO)4", "CO"]}, "checks_against_measurements": ["On 24 measured vertical ionisation energies of transition metals' compounds (d⁰ and d¹⁰ halides and oxides, metallocenes and two carbonyls), ωB97M-V is off by a mean of 0.22 eV (2.3%), which passes the limit of 5% that was set beforehand, as do its trends. It had no case like this one, so this counts as unchecked.", "On 23 measured adiabatic ionisation energies of transition metals' compounds (small oxides, carbonyls, Cp compounds and three monofluorides), ωB97M-V is off by a mean of 0.22 eV (2.9%), which passes the limit of 5% that was set beforehand, as do its trends. It had no case like this one, so this counts as unchecked.", "On 36 measured adiabatic electron affinities of transition metals' compounds (mostly oxides and carbonyls, with only two halides), ωB97M-V is off by a mean of 0.20 eV (9.8%), which passes the limit of 12% that was set beforehand, as do its trends. It had no case like this one, so this counts as unchecked.", "On 14 measured vertical detachment energies (two thirds of them of metal halides' closed-shell anions), ωB97M-V is off by a mean of 0.13 eV (2.7%), but that is too few to judge. It gave no value for 1 more. Its mean signed error is -2.0%, and its largest is 0.22 eV. Its differences between related molecules are 17% off, and 5 of the 5 that are clearly not zero have the right sign. The other methods' mean errors are PBE0-D3(BJ) 11.1% on 14, r²SCAN-D4 15.0% on 14, B2GP-PLYP-D3(BJ) 5.4% on 14, CCSD(T) 1.2% on 14.", "On 16 measured thresholds of dissociative ionisation (of halomethanes, three hydrides and three carbonyls), ωB97M-V is off by a mean of 0.25 eV (2.1%), which passes the limit of 3% that was set beforehand, as do its trends. It had no case like this one, so this counts as unchecked.", "Vertical affinities and the other thresholds have no check of their own."], "check_of_the_search": "120 of these molecules, of up to 25 atoms, were drawn at random and calculated again from other starts, with twice the search. Of 63 main-group ones, 59 kept their ionisation energies and adiabatic affinity within 0.05 eV (about 0.5% of an ionisation energy), and in 1 a value changed by over 0.2 eV or only one search found the ion. Of 57 with a transition metal, 54 kept their ionisation energies and adiabatic affinity within 0.05 eV (about 0.5% of an ionisation energy), and in none a value changed by over 0.2 eV or only one search found the ion.", "check_in_a_second_code": "Psi4 1.11 repeated ωB97M-V's single points for 56 small molecules drawn at random, from its own first guess and with no search for the electronic state. Of 99 adiabatic ionisation energies and affinities, 88 agree within 0.02 eV (about 0.2% of an ionisation energy, or 1% of an affinity), and 9 differ by over 0.1 eV. In 8 of those Psi4's total energies are the higher, as they would be if it stopped in a higher state. The median difference is 0.3 meV. ", "doubts": ["Some of these results are doubtful; see the notes after them."], "ionisation": {"vertical_ionisation_energy": {"eV": {"ωB97M-V": 8.36, "PBE0-D3(BJ)": 8.49, "r²SCAN-D4": 8.51, "B2GP-PLYP-D3(BJ)": 8.56}, "agreement": "They agree on its sign, and span 0.20 eV (2% of ωB97M-V's).", "of_which_eV": {"spin–orbit": 0.0}}, "adiabatic_ionisation_energy": {"eV": {"ωB97M-V": 7.94, "PBE0-D3(BJ)": 8.01, "r²SCAN-D4": 8.07, "B2GP-PLYP-D3(BJ)": 8.0}, "agreement": "They agree on its sign, and span 0.13 eV (2% of ωB97M-V's).", "of_which_eV": {"zero-point": 0.04, "spin–orbit": 0.0}}, "the_ion's_relaxation_from_the_neutral's_structure_in_ωB97M-V_eV": -0.46, "the_orbital_that_is_emptied_in_ωB97M-V": {"percent_on": {"Mo 4d": 56, "O 2p": 16, "Cl 3p": 12, "C 2p": 12}, "rms_radius_Å": 1.9, "without_that_electron_it_is_a": "triplet"}}, "attachment": {"vertical_electron_affinity": {"eV": {"ωB97M-V": 2.92, "PBE0-D3(BJ)": 3.12, "r²SCAN-D4": 3.17, "B2GP-PLYP-D3(BJ)": 3.31}, "agreement": "They agree on its sign, and span 0.39 eV (13% of ωB97M-V's).", "of_which_eV": {"spin–orbit": 0.0}}, "adiabatic_electron_affinity": {"eV": {"ωB97M-V": 3.23, "PBE0-D3(BJ)": 3.5, "r²SCAN-D4": 3.59, "B2GP-PLYP-D3(BJ)": 3.71}, "agreement": "They agree on its sign, and span 0.48 eV (15% of ωB97M-V's).", "of_which_eV": {"zero-point": -0.01, "spin–orbit": 0.0}}, "anion's_vertical_detachment_energy": {"eV": {"ωB97M-V": 3.66, "PBE0-D3(BJ)": 3.83, "r²SCAN-D4": 3.83, "B2GP-PLYP-D3(BJ)": 4.05}, "agreement": "They agree on its sign, and span 0.39 eV (11% of ωB97M-V's).", "of_which_eV": {"spin–orbit": -0.01}}, "the_ion's_relaxation_from_the_neutral's_structure_in_ωB97M-V_eV": -0.33, "the_extra_electron's_orbital_in_the_relaxed_anion_in_ωB97M-V": {"percent_on": {"Mo 4d": 54, "O 2p": 20, "C 2p": 15, "Cl 3p": 6}, "rms_radius_Å": 1.9, "without_that_electron_it_is_a": "doublet"}}, "breaking": {"a_threshold_is": "The least energy that an electron has to bring, for two parts at rest in their lowest forms. An ion can appear later than that, since no barrier or rate of breaking is calculated, and attachment happens only at the molecule's resonances, which aren't calculated either. A negative threshold means that the step gives out energy. To break a bond into neutrals or an ion pair, an electron usually has to excite the molecule first, which can take several eV more than the energy given. Only the breaks that are listed were calculated, and another, such as one within a ligand or the loss of H2 or HX, may need less.", "breaks": [{"parts": [{"species": "Mo(CO)4", "name": "tetracarbonylmolybdenum", "spins": {"Mo(CO)4": "singlet"}, "notes": ["Its ions weren't calculated here."]}, {"species": "Cl", "name": "chlorine atom", "spins": {"Cl": "doublet", "Cl⁺": "triplet", "Cl⁻": "singlet"}, "in_ωB97M-V_eV": {"adiabatic ionisation energy": 12.99, "adiabatic electron affinity": 3.59}}], "thresholds": [{"bond dissociation energy at 0 K": "MoCl(CO)4 → Mo(CO)4 + Cl", "eV": {"ωB97M-V": 3.27, "PBE0-D3(BJ)": 3.06, "r²SCAN-D4": 3.1, "B2GP-PLYP-D3(BJ)": 2.97}, "agreement": "They agree on its sign, and span 0.30 eV (9% of ωB97M-V's).", "of_which_eV": {"zero-point": -0.01, "spin–orbit": -0.04}}, {"dissociative ionisation": "e⁻ + MoCl(CO)4 → Mo(CO)4 + Cl⁺ + 2 e⁻", "eV": {"ωB97M-V": 16.25, "PBE0-D3(BJ)": 16.03, "r²SCAN-D4": 16.12, "B2GP-PLYP-D3(BJ)": 15.86}, "agreement": "They agree on its sign, and span 0.39 eV (2% of ωB97M-V's).", "of_which_eV": {"zero-point": -0.01, "spin–orbit": -0.01}, "dissociation_energy_of_MoCl(CO)4⁺_into_these_in_ωB97M-V_eV": 8.31}, {"dissociative attachment": "e⁻ + MoCl(CO)4 → Mo(CO)4 + Cl⁻", "eV": {"ωB97M-V": -0.32, "PBE0-D3(BJ)": -0.46, "r²SCAN-D4": -0.47, "B2GP-PLYP-D3(BJ)": -0.54}, "agreement": "They agree on its sign, and span 0.22 eV (69% of ωB97M-V's).", "of_which_eV": {"zero-point": -0.01, "spin–orbit": 0.0}, "dissociation_energy_of_MoCl(CO)4⁻_into_these_in_ωB97M-V_eV": 2.92}]}, {"parts": [{"species": "MoCl(CO)3", "name": "tricarbonylchloromolybdenum", "spins": {"MoCl(CO)3": "doublet", "MoCl(CO)3⁺": "triplet", "MoCl(CO)3⁻": "singlet"}, "in_ωB97M-V_eV": {"adiabatic ionisation energy": 8.14, "adiabatic electron affinity": 3.22}}, {"species": "CO", "name": "carbon monoxide", "spins": {"CO": "singlet", "CO⁺": "doublet"}, "in_ωB97M-V_eV": {"adiabatic ionisation energy": 14.21}, "notes": ["No form of CO⁻ was found that holds its electron and lies less than 1 eV above CO, in ωB97X-D3(BJ) and without zero-point energy."]}], "thresholds": [{"bond dissociation energy at 0 K": "MoCl(CO)4 → MoCl(CO)3 + CO", "eV": {"ωB97M-V": 0.96, "PBE0-D3(BJ)": 1.13, "r²SCAN-D4": 1.17, "B2GP-PLYP-D3(BJ)": 1.09}, "agreement": "They agree on its sign, and span 0.21 eV (22% of ωB97M-V's).", "of_which_eV": {"zero-point": -0.07, "spin–orbit": 0.0}}, {"dissociative ionisation": "e⁻ + MoCl(CO)4 → MoCl(CO)3⁺ + CO + 2 e⁻", "eV": {"ωB97M-V": 9.09, "PBE0-D3(BJ)": 9.56, "r²SCAN-D4": 9.69, "B2GP-PLYP-D3(BJ)": 9.6}, "agreement": "They agree on its sign, and span 0.60 eV (7% of ωB97M-V's).", "of_which_eV": {"zero-point": -0.09, "spin–orbit": 0.0}, "dissociation_energy_of_MoCl(CO)4⁺_into_these_in_ωB97M-V_eV": 1.15}, {"dissociative ionisation": "e⁻ + MoCl(CO)4 → MoCl(CO)3 + CO⁺ + 2 e⁻", "eV": {"ωB97M-V": 15.17, "PBE0-D3(BJ)": 15.11, "r²SCAN-D4": 15.0, "B2GP-PLYP-D3(BJ)": 15.11}, "agreement": "They agree on its sign, and span 0.17 eV (1% of ωB97M-V's).", "of_which_eV": {"zero-point": -0.07, "spin–orbit": 0.0}, "dissociation_energy_of_MoCl(CO)4⁺_into_these_in_ωB97M-V_eV": 7.23}, {"dissociative attachment": "e⁻ + MoCl(CO)4 → MoCl(CO)3⁻ + CO", "eV": {"ωB97M-V": -2.26, "PBE0-D3(BJ)": -2.32, "r²SCAN-D4": -2.34, "B2GP-PLYP-D3(BJ)": -2.61}, "agreement": "They agree on its sign, and span 0.35 eV (15% of ωB97M-V's).", "of_which_eV": {"zero-point": -0.06, "spin–orbit": 0.0}, "dissociation_energy_of_MoCl(CO)4⁻_into_these_in_ωB97M-V_eV": 0.97}, {"ion pair": "e⁻ + MoCl(CO)4 → MoCl(CO)3⁻ + CO⁺ + e⁻", "eV": {"ωB97M-V": 11.95, "PBE0-D3(BJ)": 11.66, "r²SCAN-D4": 11.49, "B2GP-PLYP-D3(BJ)": 11.42}, "agreement": "They agree on its sign, and span 0.53 eV (4% of ωB97M-V's).", "of_which_eV": {"zero-point": -0.05, "spin–orbit": 0.0}}]}], "notes": ["Some or all of the channels that give an ion of Mo(CO)4 are missing here, and they may need much less than those given."]}, "structures": [{"species": "MoCl(CO)4", "spin": "doublet", "⟨S²⟩_in_ωB97M-V": 0.76, "spins_relaxed": ["doublet", "quartet", "sextet"], "starts_relaxed": {"by the learned potential": 42, "by DFT": 5}, "in_ωB97X-D3(BJ)": {"parts": [{"part": "Mo", "count": 1, "Hirshfeld_charge_e": 0.36, "Hirshfeld_spin": 0.59}, {"part": "Cl", "count": 1, "distances_Å": {"Mo–Cl": 2.339}, "Hirshfeld_charge_e": -0.27, "Hirshfeld_spin": 0.08}, {"part": "CO", "count": 1, "distances_Å": {"Mo–C": 2.059}, "Hirshfeld_charge_e": 0.0, "Hirshfeld_spin": 0.01}, {"part": "CO", "count": 2, "distances_Å": {"Mo–C": 1.988}, "Hirshfeld_charge_e": -0.06, "Hirshfeld_spin": 0.13}, {"part": "CO", "count": 1, "distances_Å": {"Mo–C": 2.11}, "Hirshfeld_charge_e": 0.04, "Hirshfeld_spin": 0.07}], "angles_degrees": {"C–Mo–C": [84, 91, 95, 179], "C–Mo–Cl": [89, 92, 133, 134]}, "zero_point_energy_eV": 0.917, "atoms_Å": "Mo 0.000 0.000 0.000; Cl 1.208 1.596 1.210; C 1.471 -1.381 0.409; O 2.240 -2.193 0.590; C -1.237 -1.472 0.504; O -1.921 -2.320 0.845; C 0.148 -0.704 -1.851; O 0.289 -1.093 -2.915; C -1.525 1.391 -0.439; O -2.354 2.116 -0.689"}}, {"species": "MoCl(CO)4⁺", "spin": "singlet", "spins_relaxed": ["singlet", "triplet", "quintet"], "electronic_energies_of_other_low_spins_over_this_one_eV": {"triplet": {"ωB97M-V": -0.02, "PBE0-D3(BJ)": 0.22, "r²SCAN-D4": 0.28, "B2GP-PLYP-D3(BJ)": 0.27}}, "starts_relaxed": {"by the learned potential": 54, "by DFT": 7}, "in_ωB97X-D3(BJ)": {"parts": [{"part": "Mo", "count": 1, "Hirshfeld_charge_e": 0.58}, {"part": "Cl", "count": 1, "distances_Å": {"Mo–Cl": 2.226}, "Hirshfeld_charge_e": -0.08}, {"part": "CO", "count": 1, "distances_Å": {"Mo–C": 2.059}, "Hirshfeld_charge_e": 0.13}, {"part": "CO", "count": 1, "distances_Å": {"Mo–C": 2.086}, "Hirshfeld_charge_e": 0.14}, {"part": "CO", "count": 2, "distances_Å": {"Mo–C": 2.002}, "Hirshfeld_charge_e": 0.12}], "angles_degrees": {"C–Mo–C": [73, 74, 75, 115, 119], "C–Mo–Cl": [98, 106, 133, 141]}, "zero_point_energy_eV": 0.955, "atoms_Å": "Mo 0.000 0.000 0.000; Cl 1.138 1.856 0.467; C 0.561 -1.941 -0.400; O 0.934 -2.980 -0.617; C -1.471 -1.247 0.796; O -2.271 -1.878 1.271; C 0.351 -0.056 -1.970; O 0.558 -0.045 -3.077; C -1.722 0.588 -0.847; O -2.664 0.973 -1.331"}}, {"species": "MoCl(CO)4⁻", "spin": "singlet", "spins_relaxed": ["singlet", "triplet"], "starts_relaxed": {"by the learned potential": 26, "by DFT": 3}, "in_ωB97X-D3(BJ)": {"parts": [{"part": "Mo", "count": 1, "Hirshfeld_charge_e": 0.23}, {"part": "Cl", "count": 1, "distances_Å": {"Mo–Cl": 2.462}, "Hirshfeld_charge_e": -0.43}, {"part": "CO", "count": 2, "distances_Å": {"Mo–C": 2.037}, "Hirshfeld_charge_e": -0.14}, {"part": "CO", "count": 2, "distances_Å": {"Mo–C": 1.921}, "Hirshfeld_charge_e": -0.26}], "angles_degrees": {"C–Mo–C": [85, 87, 172], "C–Mo–Cl": [94, 138]}, "zero_point_energy_eV": 0.931, "atoms_Å": "Mo 0.000 0.000 0.000; Cl 1.741 -1.091 -1.355; C -0.405 -1.679 1.080; O -0.734 -2.543 1.759; C 0.202 1.805 -0.923; O 0.208 2.869 -1.350; C -0.109 0.972 1.653; O -0.159 1.561 2.656; C -1.898 0.282 -0.084; O -3.049 0.444 -0.149"}}], "notes_on_the_results": {"doubts": ["ωB97M-V lies 0.46 eV outside the other functionals' range for e⁻ + MoCl(CO)4 → MoCl(CO)3⁺ + CO + 2 e⁻, so the main value is unsure. In smaller compounds of transition metals where it did so, CCSD(T) usually lay towards the others.", "The methods disagree on the spin of MoCl(CO)4⁺: the triplet is lower in ωB97M-V, by up to 0.02 eV. The relaxed MoCl(CO)4⁺ is taken as the singlet in every method."]}, "run_times": ["search over shapes, conformers and spins, with the learned potential OrbMol-v2, 2 runs (8 to 10 atoms): 24 s each on 4 vCPUs (Intel Xeon).", "ωB97X-D3(BJ) relaxations of a neutral species, with its vibrations, and its single points in four functionals and with spin–orbit coupling, and its ions at that structure, its Hartree–Fock orbitals and its dipole in small fields, in PySCF, 2 runs (8 to 10 atoms): 3,016 to 4,303 s each on 8 vCPUs (AMD EPYC).", "search over the ions' shapes, conformers and spins, with the learned potential OrbMol-v2, 2 runs (8 to 10 atoms): 39 to 78 s each on 4 vCPUs (AMD EPYC, Intel Xeon).", "ωB97X-D3(BJ) relaxations of a cation, with its vibrations, and its single points in four functionals and with spin–orbit coupling, in PySCF, 2 runs (8 to 10 atoms): 2,921 to 3,345 s each on 8 vCPUs (AMD EPYC).", "ωB97X-D3(BJ) relaxations of an anion, with its vibrations, and its single points in four functionals and with spin–orbit coupling, in PySCF, 2 runs (8 to 10 atoms): 2,852 to 2,907 s each on 8 vCPUs (AMD EPYC).", "ωB97X-D3(BJ) relaxations of a neutral species, with its vibrations, and its single points in four functionals and with spin–orbit coupling, in PySCF (9 atoms): 640 s on 8 vCPUs (AMD EPYC).", "ωB97X-D3(BJ) relaxations of a neutral species, with its vibrations, and its single points in four functionals and with spin–orbit coupling, and its ions at that structure, its Hartree–Fock orbitals and its dipole in small fields, in PySCF, 2 runs (1 to 2 atoms): 20 to 21 s each on 4 vCPUs (AMD EPYC).", "ωB97X-D3(BJ) relaxations of a cation, with its vibrations, and its single points in four functionals and with spin–orbit coupling, in PySCF, 2 runs (1 to 2 atoms): 14 to 26 s each on 4 vCPUs (AMD EPYC).", "ωB97X-D3(BJ) relaxations of an anion, with its vibrations, and its single points in four functionals and with spin–orbit coupling, in PySCF (1 atoms): 13 s on 4 vCPUs (AMD EPYC).", "ωB97X-D3(BJ) relaxations of an anion, in PySCF (2 atoms): 14 s on 4 vCPUs (AMD EPYC)."]}